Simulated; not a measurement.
{"formula": "Sc3Hf2Sb3", "space_group": "P6_3/mcm", "property": "plasma frequency and Fermi velocity", "method": {"name": "r²SCAN", "program": "The DFT code and BoltzTraP2 26.3.1", "known_error": "In our tests on 28 metals, its plasma frequencies missed the measured ones by 13% in the median and were mostly too high, most of all in the magnets Fe and FeSn, at 1.7 and 2.6 times the measured."}, "notes": ["BoltzTraP2 interpolated the bands from 6072 irreducible k-points. The sums over the Fermi surface are at 300 K, without spin–orbit coupling. The plasma frequency is Drude's, unscreened. All electrons are taken to have one mean free path λ, which isn't calculated. Correlations that make electrons heavier are left out."], "values": {"plasma_frequency_eV": 3.22, "rms_fermi_velocity_1e5_m_per_s": 4.39, "resistivity_times_mean_free_path_1e-16_ohm_m2": 22.1, "lowest_plasma_frequency_eV": 2.7, "highest_plasma_frequency_eV": 4.07, "resistivity_times_mean_free_path_along_best_axis_1e-16_ohm_m2": 15.4, "resistivity_times_mean_free_path_along_worst_axis_1e-16_ohm_m2": 28.2}, "structure": {"cell": {"a": 8.462, "c": 5.786}, "sites": [["Sc", "6g", 0.255, 0, 0.25], ["Hf", "4d", "1/3", "2/3", 0], ["Sb", "6g", 0.6162, 0, 0.25]], "relaxed_in": "r²SCAN", "starting_structure": "a calculated one from the Alexandria database"}, "ground_state": {"method": "r²SCAN", "program": "dft", "energy_above_hull_meV_per_atom": 42, "magnetic_order": "none"}, "notes_on_the_results": {"notes": ["The plasma frequency is 2.70 eV in the ab plane and 4.07 along c, with a root mean square of 3.22. On their own k-mesh, these sums have 0.46 states per eV and atom at the Fermi level.", "The resistivity times λ is 28.2 × 10⁻¹⁶ Ω m² in the ab plane and 15.4 along c, with a harmonic mean of 22.1."]}, "run_times": {"this_property": ["r²SCAN single point with band energies, 17 runs (16 atoms, 175 k-points): from 11 s (bands at 35 k-points) to 3.2 min (bands at 1,518 k-points) on 16 vCPUs, summing to 19 min.", "BoltzTraP2, band interpolation and Boltzmann transport, 6 runs (16 atoms, 8 bands): from 5 s (35 irreducible k-points) to 76 s (2,304 irreducible k-points) on 4 vCPUs (AMD EPYC), summing to 1.9 min.", "BoltzTraP2, band interpolation and Boltzmann transport (16 atoms, 8 bands, 6,072 irreducible k-points): 4.2 min on 32 vCPUs (AMD EPYC).", "Together these used 7.6 vCPU-hours."]}}